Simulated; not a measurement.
{"formula": "Sc2IrSn", "space_group": "P4/mmm", "property": "electric field gradients and quadrupole couplings", "method": {"name": "r²SCAN", "program": "dft", "known_error": "These runs use's own PAW data, which differ from the ground state's."}, "notes": ["The gradients are for atoms at rest. Vzz is the tensor's principal value of largest size. A coupling is the size of eQVzz/h, for the isotope's tabulated quadrupole moment Q (Stone, IAEA, INDC(NDS)-0833, 2021).", "Spin–orbit coupling is left out, which can move the gradients at and beside Ir and Sn. In our tests it moved some heavy elements' by next to nothing, and Bi's in Bi₂Se₃ by over half."], "caution": "Some of these results are doubtful; see the notes after them.", "structure": {"cell": {"a": 3.137, "c": 7.997}, "sites": [["Sc", "2g", 0, 0, 0.2103], ["Ir", "1c", 0.5, 0.5, 0], ["Sn", "1d", 0.5, 0.5, 0.5]], "relaxed_in": "r²SCAN", "starting_structure": "a calculated one from the Alexandria database"}, "values": {"sites": {"Sc": {"Vzz_1e21_V_per_m2": -0.18, "asymmetry": 0.0, "isotope": "45Sc", "quadrupole_coupling_size_MHz": 0.962, "highest_NQR_line_MHz": 0.206}, "Ir": {"Vzz_1e21_V_per_m2": 3.16, "asymmetry": 0.0, "Vzz_axis": "along c", "isotope": "191Ir", "quadrupole_coupling_size_MHz": 62.3, "highest_NQR_line_MHz": 31.2}, "Sn": {"Vzz_1e21_V_per_m2": -17.6, "asymmetry": 0.0}}}, "ground_state": {"method": "r²SCAN", "program": "dft", "energy_above_hull_meV_per_atom": 72, "magnetic_order": "none"}, "notes_on_the_results": {"notes": ["By Löwdin's projections in the DFT code, Ir's d orbitals hold 8.09 electrons, and dxy + dx²−y² − (dxz + dyz)/2 − dz² is −0.18, with z along the axis of Vzz. These counts move charge from anions to cations, so they compare only between sites with like neighbours, and to about 0.03 electron. A positive imbalance makes Vzz more positive, but uneven p orbitals, which aren't counted, often outweigh it.", "The gradient at Ir is less sure than the known error says.", "At Sc and Sn, a coarser mesh of k-points may change the gradient by up to a quarter, or by 0.04 × 10²¹ V/m² where it is small."]}, "run_times": {"this_property": ["r²SCAN single point with electric field gradients (4 atoms, 12,500 k-points): 2.1 min on 4 vCPUs (Intel Xeon).", "r²SCAN single point with electric field gradients on a coarser k-mesh as a check (4 atoms, 4,732 k-points): 26 s on 4 vCPUs (Intel Xeon).", "r²SCAN single point (4 atoms, 2,700 k-points): 22 s on 4 vCPUs (AMD EPYC).", "Together these used 11 vCPU-minutes."]}}